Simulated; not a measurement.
{"formula": "Mg2SiS4", "space_group": "I-42m", "property": "band gap under pressure", "method": {"name": "r²SCAN, from cells of slightly less and more volume with the shape and atoms relaxed, at 0 K", "program": "dft", "known_error": "In our tests of r²SCAN on nine mostly stiff crystals without moments, the gap's dE/d ln V was on average 1.0 eV from the measured one and its dE/dP 7 meV per GPa, though a soft crystal's error per GPa can be many times that."}, "notes": ["The remaining notes are on the crystal's structure and ground state.", "The gap in r²SCAN is typically 20 to 30% too narrow, by our tests."], "caution": "Some of these results are doubtful; see the notes after them.", "structure": {"cell": {"a": 5.913, "c": 9.379}, "sites": [["Mg", "4d", 0, 0.5, 0.25], ["Si", "2a", 0, 0, 0], ["S", "8i", 0.2193, 0.2193, 0.115]], "relaxed_in": "r²SCAN", "starting_structure": "a calculated one from the Alexandria database"}, "values": {"gap_slope_with_pressure_meV_per_GPa": -28.8, "gap_slope_with_log_volume_eV": 1.13, "least_direct_gap_slope_with_log_volume_eV": null, "hydrostatic_bulk_modulus_GPa": 39.0}, "ground_state": {"method": "r²SCAN", "program": "dft", "energy_above_hull_meV_per_atom": 53, "band_gap_eV": 4.13, "magnetic_order": "none"}, "notes_on_the_results": {"notes": ["With 2% less and more volume (steps of 0.02 in ln V), and the shape and atoms relaxed, the pressure changes by +0.80 and −0.76 GPa, which is a bulk modulus of 39.0 GPa. Each 1% of volume changes a by 0.29% and c by 0.43%.", "The r²SCAN gap changes by −26 meV when squeezed and by +19 meV when stretched, so dE/d ln V is 1.13 eV and dE/dP is −28.8 meV per GPa.", "The least direct gap changes by −3 meV when squeezed and by −32 meV when stretched. Those make no single slope. The squeezed side alone gives a dE/d ln V of 0.15 eV and the stretched side −1.61, and neither counts as a result.", "The remaining notes are on the crystal's structure and ground state.", "The crystal lies 53 meV per atom above another structure of this formula, one from the Materials Project in space group Pnma."]}, "run_times": {"this_property": ["r²SCAN relaxation in a fixed cell, 5 runs (7 atoms, 245 k-points): from 9 s (1 step) to 19 s (4 steps) on 4 vCPUs (AMD EPYC), summing to 72 s.", "r²SCAN single point with band energies, 3 runs (7 atoms, 75 k-points, bands at 40 k-points): 11 s each on 4 vCPUs (Intel Xeon), summing to 33 s.", "Together these used 7.0 vCPU-minutes."]}}